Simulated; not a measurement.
{"formula": "MnS", "space_group": "Amm2", "property": "magnetic ordering temperature, exchange couplings and magnons", "method": {"name": "r²SCAN linear response, with a classical Monte Carlo", "program": "The DFT code and UppASD 6.0.2"}, "notes": ["These values belong to the calculated collinear order, which may well not be the real one, and another order would have others.", "The spins are turned slightly, with all the electrons free to relax, and the energy is mapped on E = −Σ J e·e over pairs of unit vectors, so a positive J favours parallel spins.", "The model leaves out anisotropy, which can hold a collinear order against a small gain.", "The Curie–Weiss temperature is much rougher than an ordering temperature, and can have the wrong sign where couplings compete.", "A coupling's neighbours are the number of such pairs that an atom of its first site has, on average.", "With the same couplings, quantum spins S would have mean-field and Curie–Weiss temperatures (S + 1)/S times as large as these classical ones.", "An element's sites are numbered as they come in the structure.", "The remaining notes are on the crystal's structure and ground state.", "The competing phase MnS in space group F-43m has its ions in tetrahedra, and isn't the usual form, which is rock salt.", "r²SCAN can choose the wrong magnetic order, or give one to a crystal that really has none."], "caution": "Some of these results are doubtful; see the notes after them.", "values": {"neel_temperature_K": null, "mean_field_temperature_K": null, "curie_weiss_temperature_K": -1550, "model_keeps_the_order": false, "magnon_bandwidth_meV": null, "mean_spins_with_what_they_induce_μB": {"Mn1": 4.71, "Mn2": 4.73}, "chief_couplings": [{"pair": "Mn1–Mn2", "distance_Å": 3.01, "neighbours": 4, "spins": "opposed", "J_meV": -87.2}, {"pair": "Mn1–Mn2", "distance_Å": 4.44, "neighbours": 4, "spins": "parallel", "J_meV": -16.9}, {"pair": "Mn2–Mn2", "distance_Å": 3.32, "neighbours": 2, "spins": "opposed", "J_meV": -16.8}, {"pair": "Mn2–Mn2", "distance_Å": 3.6, "neighbours": 2, "spins": "parallel", "J_meV": -3.1}, {"pair": "Mn2–Mn2", "distance_Å": 4.6, "neighbours": 1, "spins": "parallel", "J_meV": -17.3}, {"pair": "Mn2–Mn2", "distance_Å": 4.9, "neighbours": 4, "spins": "opposed", "J_meV": -14.0}, {"pair": "Mn1–Mn1", "distance_Å": 3.6, "neighbours": 2, "spins": "parallel", "J_meV": -60.9}]}, "measured": ["Measured on MnS (fcc Mn sublattice, Fm-3m): Curie-Weiss temperature -528 K.", "Measured on MnS (Fm-3m): Curie-Weiss temperature -465 K.", "Measured on MnS (Fm-3m): Curie-Weiss temperature -528 K (fcc lattice of Mn ions)."], "structure": {"cell": {"a": 3.599, "b": 11.066, "c": 6.375}, "sites": [["Mn", "2a", 0, 0, 0], ["Mn", "4e", 0.5, 0.2079, 0.1141], ["S", "2b", 0.5, 0, 0.2449], ["S", "4d", 0, 0.191, 0.8377]], "relaxed_in": "r²SCAN", "starting_structure": "a calculated one from the Alexandria database"}, "ground_state": {"method": "r²SCAN", "program": "dft", "energy_above_hull_meV_per_atom": 140, "magnetic_order": "antiferromagnetic"}, "notes_on_the_results": {"notes": ["In this calculation it is an insulator.", "All of one atom's couplings add up to: Mn1 +154, Mn2 +201 meV. In such a sum each counts as positive where it favours this order. The model fades them out between 7 and 14 Å, and each sum is of the faded ones, though the chief couplings are given whole. In the model, parallel spins lie 294 meV per spin above this order, with the structure held.", "Cooled in UppASD, the model ends in a spiral or canted state, 1.1 meV per spin below this order. That gain is 1.2% of the cooled state's energy. In that state the Mn1–Mn2 pairs at 3.01 Å that are opposed in this order have a mean cosine of −0.90, and the Mn1–Mn2 pairs at 4.44 Å that are parallel in this order have a mean cosine of +0.47.", "In a classical Monte Carlo (UppASD) the cooled state orders at 222 K, against 741 K in mean field. Since that state isn't the collinear order that was calculated, neither of its temperatures is given as a value. Couplings from small turns may not hold so far from the calculated order, so they suggest only that turning some spins would lower it.", "The response is on a k-mesh of 72 points, with a smearing of 0.05 eV.", "For Cr, Mn, Fe and Ni, r²SCAN's couplings are usually too strong (judging by Alaei et al., arXiv:2504.15764). Classical spins order too low, which partly hides that in the temperature.", "The remaining notes are on the crystal's structure and ground state.", "The crystal lies 140 meV per atom above another structure of this formula, a measured one (COD 9008854) in space group F-43m.", "Another structure of this formula, a measured one (COD 9008675) in space group Fm-3m, lies 96 meV per atom below the crystal.", "In rougher runs, whose k-points may differ, another magnetic order lies only 0.7 meV per Mn above the one that is given, and has a gap in r²SCAN that is about 0.3 eV narrower.", "Without a U, the gap in r²SCAN of a compound with moments on an open d shell can be several times too narrow."]}, "run_times": {"this_property": ["r²SCAN single point (12 atoms, 60 k-points, spin-polarised, light settings): 15 s on 4 vCPUs (Intel Xeon).", "r²SCAN single point with exchange couplings (12 atoms, 72 k-points, spin-polarised): 3.8 min on 16 vCPUs (Intel Xeon).", "UppASD, classical Heisenberg Monte Carlo temperature scan with the model's ground state (6 spins and 812 couplings per cell, supercells of some thousands of spins): 3.3 min on 2 vCPUs (AMD EPYC).", "Together these used 68 vCPU-minutes."]}}